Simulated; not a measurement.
{"formula": "Sc6AuAs2Se3", "space_group": "C2/m", "property": "electric field gradients and quadrupole couplings", "method": {"name": "r²SCAN", "program": "dft", "known_error": "These runs use's own PAW data, which differ from the ground state's."}, "notes": ["The gradients are for atoms at rest. Vzz is the tensor's principal value of largest size. A coupling is the size of eQVzz/h, for the isotope's tabulated quadrupole moment Q (Stone, IAEA, INDC(NDS)-0833, 2021). A site's number counts its element's sites in the structure's order.", "Spin–orbit coupling is left out, which can move the gradients at and beside Au. In our tests it moved some heavy elements' by next to nothing, and Bi's in Bi₂Se₃ by over half."], "caution": "Some of these results are doubtful; see the notes after them.", "values": {"sites": {"Sc1": {"Vzz_1e21_V_per_m2": -1.33, "asymmetry": 0.2, "isotope": "45Sc", "quadrupole_coupling_size_MHz": 7.1, "highest_NQR_line_MHz": 1.51}, "Sc2": {"Vzz_1e21_V_per_m2": 0.19, "asymmetry": 0.41, "isotope": "45Sc", "quadrupole_coupling_size_MHz": 1.03, "highest_NQR_line_MHz": 0.217}, "Sc3": {"Vzz_1e21_V_per_m2": 0.48, "asymmetry": 0.35, "isotope": "45Sc", "quadrupole_coupling_size_MHz": 2.58, "highest_NQR_line_MHz": 0.545}, "Au": {"Vzz_1e21_V_per_m2": -23.0, "asymmetry": 0.34, "Vzz_axis": "at 43° to its shortest bond (to Sc)", "isotope": "197Au", "quadrupole_coupling_size_MHz": 305, "highest_NQR_line_MHz": 155}, "As": {"Vzz_1e21_V_per_m2": -0.54, "asymmetry": 0.49, "isotope": "75As", "quadrupole_coupling_size_MHz": 4.05, "highest_NQR_line_MHz": 2.1}, "Se1": {"Vzz_1e21_V_per_m2": 2.13, "asymmetry": 0.37}, "Se2": {"Vzz_1e21_V_per_m2": -1.17, "asymmetry": 1.0}}}, "structure": {"cell": {"a": 17.035, "b": 3.841, "c": 7.841, "beta": 104.32}, "sites": [["Sc", "4i", 0.1664, 0, 0.0884], ["Sc", "4i", 0.1715, 0, 0.5746], ["Sc", "4i", 0.4995, 0, 0.75], ["Au", "2a", 0, 0, 0], ["As", "4i", 0.3346, 0, 0.6685], ["Se", "2c", 0, 0, 0.5], ["Se", "4i", 0.3315, 0, 0.1698]], "relaxed_in": "r²SCAN", "starting_structure": "a calculated one from the Alexandria database"}, "ground_state": {"method": "r²SCAN", "program": "dft", "energy_above_hull_meV_per_atom": 46, "magnetic_order": "none"}, "notes_on_the_results": {"notes": ["By Löwdin's projections in the DFT code, Au's d orbitals hold 9.57 electrons, and dxy + dx²−y² − (dxz + dyz)/2 − dz² is 0.00, with z along the axis of Vzz. These counts move charge from anions to cations, so they compare only between sites with like neighbours, and to about 0.03 electron. A positive imbalance makes Vzz more positive, but uneven p orbitals, which aren't counted, often outweigh it.", "The gradient at Au is less sure than the known error says. Those of linear gold(I) were 11 to 38% too small, and those of square-planar gold(III) up to 1.9 mm/s off, most of all where the measured one is near zero.", "At Sc1, Sc2, Sc3, As, Se1 and Se2, a coarser mesh of k-points may change the gradient by up to a quarter, or by 0.04 × 10²¹ V/m² where it is small.", "Where the asymmetry is near 1, Vzz's sign and axis say little."]}, "run_times": {"this_property": ["r²SCAN single point with electric field gradients (12 atoms, 864 k-points): 67 s on 16 vCPUs (Intel Xeon).", "r²SCAN single point with electric field gradients on a coarser k-mesh as a check (12 atoms, 405 k-points): 2.3 min on 4 vCPUs (Intel Xeon).", "r²SCAN single point (12 atoms, 405 k-points): 21 s on 16 vCPUs (AMD EPYC).", "Together these used 33 vCPU-minutes."]}}